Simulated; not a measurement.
{"formula": "AlVO3", "space_group": "P-1", "property": "magnetic ground state among collinear orders", "method": {"name": "r²SCAN+U (U = 1 eV on V)", "program": "dft", "known_error": "On oxides and halides with a U in our tests, it told rightly whether a magnet has a net moment or is an antiferromagnet in 158 of 184, missed measured ordered moments by 0.3 μB on average, and gave an order to 10 of 11 that really have none."}, "notes": ["The moments are spins alone, and a site's is that within a sphere whose radius is about 0.4 of its atom's shortest bond.", "The crystal's structure is within 0.1 Å of space group R-3.", "In our tests on oxides, the gap in r²SCAN with a U missed measured ones by 0.5 eV on average, and was about as often too wide as too narrow.", "With a U, an order of the d orbitals can distort a crystal far more than it really does."], "caution": "Some of these results are doubtful; see the notes after them.", "values": {"magnetic_order": "antiferromagnetic", "kind_of_order_is_decided_in_this_method": false, "net_moment_μB_per_formula_unit": 0.0, "site_moments_μB": {"V": [1.49, -1.49]}, "list_of_orders": [{"order": "the ground state's order (spins opposed in 2/3 of the V–V pairs at 2.87 Å and none at 3.99 Å)", "energy_meV_per_magnetic_atom": -19.7}, {"order": "spins opposed in 2/3 of the V–V pairs at 2.87 Å and all at 3.99 Å", "energy_meV_per_magnetic_atom": -19.7}, {"order": "spins opposed in all of the V–V pairs at 2.87 Å and none at 3.99 Å", "energy_meV_per_magnetic_atom": -16.9}, {"order": "spins opposed in all of the V–V pairs at 2.87 Å and all at 3.99 Å", "energy_meV_per_magnetic_atom": -16.5}, {"order": "parallel spins", "energy_meV_per_magnetic_atom": 0}]}, "structure": {"cell": {"a": 4.886, "b": 4.89, "c": 5.285, "alpha": 90.08, "beta": 116.94, "gamma": 119.83}, "sites": [["Al", "2i", 0.1996, 0.3505, 0.05], ["V", "2i", 0.2042, 0.8486, 0.5552], ["O", "2i", 0.0057, 0.058, 0.2398], ["O", "2i", 0.2865, 0.7311, 0.236], ["O", "2i", 0.3254, 0.5559, 0.763]], "relaxed_in": "r²SCAN+U (U = 1 eV on V)", "starting_structure": "a calculated one from the Materials Project"}, "ground_state": {"method": "r²SCAN+U", "program": "dft", "energy_above_hull_meV_per_atom": 22}, "notes_on_the_results": {"notes": ["By their coarse meshes of k-points, the list's energies can be several meV off.", "The crystal's relaxation began in space group R-3 with 10 atoms in the primitive cell, and didn't keep that symmetry.", "Learned potentials relaxed some other structures of this formula and put them higher, and DFT didn't calculate them, so one may still be lower.", "The magnetic order is undecided, since the states that were compared may fill their orbitals differently. The values are for the one that ends lowest. Spins are opposed in all of the V–V pairs at 2.85 Å and in none at 2.90 Å. The spins form alternating (1 1 −1) layers, 2.4 Å apart.", "This is the lowest state found from nine collinear starts. The list's distances and energies, per V, are from rougher runs with fewer k-points, on the structure relaxed from parallel spins. With the two compared states relaxed and with the full k-points, this state lies 27 meV per V below parallel spins. The list leaves out further states, from −15.0 up.", "This order drops a symmetry axis through the V ions, whose partly filled d level can then take a filling of its orbitals that parallel spins may have missed. So its difference from parallel spins may not be a coupling of the spins, and the order is in doubt.", "The electrons with a U may settle in several states, and this is the lowest that a search found in this cell. The orbitals with a U have less symmetry than the starting structure, and the atoms were free to follow."]}}